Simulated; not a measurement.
{"material": "amorphous SiO₂/largely crystalline HfO₂ with an oxide layer of 75% B and 25% Lu", "family": "dipole layers between amorphous silica and largely crystalline hafnia", "design": {"dopant": "Lu", "codopant": "B", "share": 75}, "added_cations_1e14_per_cm2": {"B": 5.44, "Lu": 1.81}, "method": "Learned potentials made this structure. NEP89 quenched the two films, and PET-MAD relaxed them, and then, with every mass set to 25 u, melted the middle of the stack at 5000 K, held it at 3200 K for 4.5 ps, cooled it to 1400 K in 9 ps and then to 100 K, and relaxed it. r²SCAN at 500 eV (PAW, Γ point, dipole correction) then relaxed it for up to 12 steps, towards 0.12 eV/Å. Atoms tagged 0 stayed where the potentials put them, and those tagged 2 moved as one body. The undoped stacks' and crystalline oxides' values were calculated beforehand in the DFT code, with the same PAW files. A threshold shift is the vacuum step of a blank, which is the same stack with a layer of HfO₂, less this stack's.", "check_against_measurements": "This method missed its check: for six elements, differences between mean shifts were 0.32 V off, where 0.25 was allowed and predicting no change gives 0.44. That supports a large change's direction, and not its size. The other quantities are unchecked. No measured shift was compared for B. No measured shift was compared for Lu.", "limits": "There is no silicon channel, gate metal or fixed charge, and the layer was put at the interface by hand. The potentials have no explicit long-range electrostatics. PET-MAD's energies favour large dipoles more than r²SCAN's do, so it probably exaggerates differences between layers. The slab's free faces can set its gap. The melt's height is fixed by an assumed volume for each oxide, which the added thickness mostly repeats.", "note": "This is one small glass. Its step scatters from glass to glass by 0.6 to 1.2 V, depending on the layer, so only the mean of many is a prediction. A state's shares are as the DFT code divides it among the atoms, and another division would give other shares.", "zero_of_the_shifts": "The blank only adds HfO₂ to HfO₂, which should shift nothing, yet its vacuum step lies 0.26 ± 0.05 V from that of the stack with no layer, for an unknown cause. So the zero of these shifts is unsure by about that much, and those from the blank were mostly more negative than the measured ones. This layer's mean shift is negative from the blank and positive from the stack with no layer, so the calculation doesn't show which way it moves a threshold.", "threshold_shift_of_all_cells_V": {"mean": -0.133, "standard_error": 0.079, "cells": 128, "mean_from_the_stack_with_no_layer": 0.132}, "r2SCAN": {"vacuum_step_hafnia_less_silica_eV": -0.704, "slab_gap_eV": 3.996, "highest_filled_state_shares": {"O": 0.96, "Si": 0.0, "Hf": 0.04, "Lu": 0.0, "B": 0.0}, "lowest_empty_state_shares": {"O": 0.4, "Si": 0.02, "Hf": 0.53, "Lu": 0.04, "B": 0.01}, "threshold_shift_V": -0.591, "largest_force_left_eV_per_angstrom": 0.077, "dopants": {"B": {"effective_coordination_number": 2.91, "oxygen_bond_angstrom": 1.371, "share_of_its_oxygens_on_Si": 0.27, "share_of_its_oxygens_on_Hf": 0.6}, "Lu": {"effective_coordination_number": 4.11, "oxygen_bond_angstrom": 2.143, "share_of_its_oxygens_on_Si": 0.9, "share_of_its_oxygens_on_Hf": 0.5}}, "Si_O_Si_bridges": 39, "oxygens_on_one_Si": 18, "O_O_bonds": 0}, "structure_from_the_learned_potentials": {"cell_angstrom": [10.5, 10.5, 29.0], "elements": "O O Si O O O O Si O O O Si O O O Si O Si Si O O O O O O O Si O Si Si O O O Si O O Si O Si O Si O O O O Si O O Si O Si O O O O Si O O Si O O Si Si O O Si Si O Si Si O O O O Hf O O O O O O O O O Hf Hf O Hf Hf O O Hf O Hf O O O Hf O Hf Hf O O O O O O Hf Hf O O O Hf Hf O O Hf O Hf O O Hf O O O Hf O O O O Hf Hf O Hf O O O Hf O O O O Hf Hf O O O O O Lu O Lu B B B O B O O B O O O B", "tags": "10001001100001100100101100100110101011111001100111110011100001001111001122121112221222121112211211212121222122111212121122221221111222112111212111111111111111111111", "positions_angstrom": [[6.327, 9.053, 10.009], [10.329, 9.98, 5.586], [3.38, 1.358, 6.289], [6.757, 5.049, 8.483], [0.427, 8.981, 10.165], [6.169, 8.656, 5.786], [4.841, 9.188, 7.968], [3.895, 9.202, 13.409], [5.06, 3.061, 12.211], [3.032, 5.545, 5.361], [8.821, 7.913, 5.662], [7.364, 7.682, 6.33], [7.902, 3.769, 6.514], [10.498, 6.514, 11.618], [3.215, 1.833, 10.48], [0.332, 0.782, 6.405], [10.494, 8.426, 7.694], [4.252, 2.058, 9.25], [10.331, 9.633, 8.784], [9.469, 2.91, 8.51], [9.035, 4.69, 10.428], [4.723, 3.605, 9.11], [6.877, 2.953, 10.423], [5.418, 0.921, 9.436], [10.488, 4.592, 6.806], [1.016, 7.548, 5.396], [10.099, 3.667, 9.773], [3.54, 8.05, 6.024], [9.413, 3.357, 6.95], [4.76, 4.308, 13.207], [1.313, 0.508, 11.572], [0.295, 0.471, 8.008], [0.051, 2.643, 10.913], [10.304, 8.426, 6.064], [5.278, 8.568, 12.917], [1.853, 0.997, 5.969], [10.071, 8.11, 11.264], [7.871, 6.172, 12.274], [2.913, 0.406, 11.201], [6.68, 0.886, 12.399], [0.621, 1.849, 12.183], [9.912, 2.078, 6.082], [6.963, 6.157, 6.026], [7.529, 3.264, 12.925], [0.873, 4.57, 9.286], [3.625, 4.202, 6.127], [1.872, 6.428, 7.527], [2.558, 8.283, 13.444], [7.742, 8.636, 9.334], [3.574, 9.751, 10.214], [6.12, 4.246, 9.748], [10.212, 8.722, 12.758], [3.558, 1.579, 7.896], [3.666, 2.724, 5.438], [6.036, 5.411, 10.882], [5.025, 9.837, 9.43], [3.596, 0.115, 12.621], [4.324, 0.111, 5.822], [2.386, 6.914, 6.043], [5.187, 4.408, 6.495], [7.48, 7.823, 7.929], [9.224, 5.452, 11.832], [4.714, 9.126, 6.367], [2.556, 3.998, 7.351], [9.824, 4.488, 12.997], [0.365, 5.166, 15.873], [6.548, 2.413, 11.955], [1.732, 2.662, 13.076], [6.7, 4.818, 6.872], [1.29, 4.928, 7.762], [8.213, 9.341, 14.962], [8.722, 9.897, 8.995], [6.316, 5.767, 23.574], [1.066, 8.521, 21.814], [2.672, 3.013, 18.357], [1.057, 5.794, 21.623], [2.629, 6.817, 18.254], [2.442, 8.125, 16.245], [0.138, 7.624, 18.419], [4.57, 8.523, 21.802], [4.568, 0.548, 21.617], [6.316, 0.517, 23.57], [6.263, 10.017, 19.926], [2.813, 5.769, 23.568], [9.818, 9.641, 22.112], [8.064, 1.804, 23.207], [5.692, 4.614, 16.684], [8.065, 7.053, 23.204], [1.164, 5.97, 19.31], [8.115, 4.64, 17.896], [4.836, 2.259, 18.505], [4.566, 1.806, 23.201], [4.564, 3.272, 21.812], [3.007, 10.09, 16.38], [4.909, 3.652, 14.706], [9.816, 8.206, 23.639], [0.59, 4.947, 17.489], [9.592, 3.194, 17.738], [6.314, 8.208, 23.626], [4.446, 0.405, 19.496], [4.565, 7.058, 23.196], [6.472, 4.476, 19.878], [6.313, 2.958, 23.636], [3.418, 4.354, 17.113], [1.062, 3.269, 21.811], [9.813, 5.764, 23.574], [8.072, 8.518, 21.814], [0.829, 8.487, 14.394], [9.811, 4.388, 22.104], [9.812, 2.956, 23.632], [4.323, 10.012, 17.757], [2.42, 4.444, 19.754], [8.042, 9.508, 19.211], [2.812, 4.389, 22.104], [9.854, 9.93, 19.975], [2.819, 8.208, 23.625], [1.148, 0.378, 19.54], [9.819, 0.516, 23.583], [8.797, 3.198, 14.377], [2.779, 9.719, 20.007], [2.813, 2.957, 23.631], [2.819, 9.641, 22.1], [8.071, 0.542, 21.626], [4.567, 5.793, 21.619], [8.296, 9.804, 17.306], [1.064, 1.805, 23.203], [2.82, 0.517, 23.568], [3.408, 5.034, 12.882], [4.38, 9.884, 14.872], [8.088, 2.108, 18.45], [8.057, 5.75, 19.538], [6.316, 4.39, 22.106], [8.062, 3.265, 21.812], [1.062, 7.055, 23.203], [2.791, 1.627, 19.756], [1.096, 9.785, 17.776], [8.063, 5.792, 21.622], [6.537, 3.304, 18.27], [4.186, 6.506, 16.488], [0.647, 2.246, 18.604], [1.061, 0.546, 21.622], [9.919, 2.18, 15.98], [6.322, 9.641, 22.101], [1.184, 1.901, 15.016], [0.73, 6.427, 14.892], [9.877, 4.902, 19.865], [7.072, 3.022, 15.678], [2.473, 1.633, 16.564], [10.111, 8.656, 16.273], [1.465, 4.972, 13.218], [8.619, 7.908, 10.521], [6.531, 9.912, 13.833], [5.93, 3.749, 15.583], [8.802, 9.288, 16.154], [4.367, 5.191, 16.763], [10.024, 1.695, 13.421], [3.06, 7.15, 17.026], [5.908, 5.47, 13.247], [1.31, 4.021, 15.161], [0.332, 8.639, 17.57], [1.401, 10.374, 14.877], [9.336, 4.695, 15.656], [7.757, 7.601, 19.104], [6.589, 5.708, 12.111]]}, "structure_after_r2SCAN": {"cell_angstrom": [10.5, 10.5, 29.0], "elements": "O O Si O O O O Si O O O Si O O O Si O Si Si O O O O O O O Si O Si Si O O O Si O O Si O Si O Si O O O O Si O O Si O Si O O O O Si O O Si O O Si Si O O Si Si O Si Si O O O O Hf O O O O O O O O O Hf Hf O Hf Hf O O Hf O Hf O O O Hf O Hf Hf O O O O O O Hf Hf O O O Hf Hf O O Hf O Hf O O Hf O O O Hf O O O O Hf Hf O Hf O O O Hf O O O O Hf Hf O O O O O Lu O Lu B B B O B O O B O O O B", "tags": "10001001100001100100101100100110101011111001100111110011100001001111001122121112221222121112211211212121222122111212121122221221111222112111212111111111111111111111", "positions_angstrom": [[6.314, 9.057, 10.002], [10.329, 9.98, 5.586], [3.38, 1.358, 6.289], [6.757, 5.049, 8.483], [0.44, 9.04, 10.172], [6.169, 8.656, 5.786], [4.841, 9.188, 7.968], [3.904, 9.323, 13.445], [5.11, 3.039, 12.183], [3.032, 5.545, 5.361], [8.821, 7.913, 5.662], [7.364, 7.682, 6.33], [7.902, 3.769, 6.514], [10.498, 6.606, 11.599], [3.191, 1.873, 10.46], [0.332, 0.782, 6.405], [10.494, 8.426, 7.694], [4.247, 2.065, 9.246], [10.331, 9.633, 8.784], [9.469, 2.91, 8.51], [9.049, 4.744, 10.414], [4.723, 3.605, 9.11], [6.913, 2.966, 10.364], [5.409, 0.927, 9.44], [10.488, 4.592, 6.806], [1.016, 7.548, 5.396], [10.092, 3.689, 9.767], [3.54, 8.05, 6.024], [9.413, 3.357, 6.95], [4.741, 4.294, 13.141], [1.335, 0.579, 11.647], [0.295, 0.471, 8.008], [0.038, 2.664, 10.902], [10.304, 8.426, 6.064], [5.283, 8.634, 13.024], [1.853, 0.997, 5.969], [10.061, 8.199, 11.272], [7.857, 6.211, 12.261], [2.916, 0.457, 11.206], [6.761, 0.903, 12.308], [0.63, 1.944, 12.204], [9.912, 2.078, 6.082], [6.963, 6.157, 6.026], [7.586, 3.303, 12.843], [0.875, 4.582, 9.285], [3.625, 4.202, 6.127], [1.872, 6.428, 7.527], [2.539, 8.45, 13.434], [7.731, 8.655, 9.326], [3.549, 9.784, 10.209], [6.118, 4.25, 9.736], [10.193, 8.836, 12.747], [3.558, 1.579, 7.896], [3.666, 2.724, 5.438], [6.038, 5.412, 10.871], [5.007, 9.844, 9.432], [3.686, 0.208, 12.585], [4.324, 0.111, 5.822], [2.386, 6.914, 6.043], [5.187, 4.408, 6.495], [7.48, 7.823, 7.929], [9.227, 5.537, 11.799], [4.714, 9.126, 6.367], [2.556, 3.998, 7.351], [9.85, 4.623, 12.989], [0.392, 5.46, 15.825], [6.611, 2.431, 11.896], [1.718, 2.829, 13.054], [6.7, 4.818, 6.872], [1.29, 4.928, 7.762], [8.246, 9.635, 14.946], [8.717, 9.905, 8.972], [6.255, 6.366, 23.494], [1.005, 9.12, 21.733], [2.585, 3.534, 18.282], [0.997, 6.393, 21.542], [2.654, 7.239, 18.22], [2.358, 8.484, 16.206], [0.142, 8.106, 18.436], [4.509, 9.122, 21.722], [4.508, 1.147, 21.536], [6.256, 1.116, 23.489], [6.211, 10.581, 19.856], [2.753, 6.368, 23.488], [9.758, 10.24, 22.031], [8.004, 2.403, 23.126], [5.64, 4.992, 16.495], [8.004, 7.652, 23.124], [1.132, 6.468, 19.283], [8.06, 5.155, 17.819], [4.777, 2.803, 18.448], [4.505, 2.405, 23.12], [4.504, 3.871, 21.731], [2.986, 10.453, 16.377], [4.833, 3.708, 14.673], [9.755, 8.805, 23.558], [0.608, 5.358, 17.443], [9.492, 3.644, 17.613], [6.253, 8.808, 23.545], [4.398, 0.95, 19.418], [4.505, 7.657, 23.115], [6.413, 5.054, 19.801], [6.253, 3.557, 23.555], [3.357, 4.786, 16.95], [1.001, 3.868, 21.73], [9.752, 6.363, 23.494], [8.011, 9.117, 21.733], [0.834, 8.766, 14.399], [9.75, 4.987, 22.024], [9.752, 3.555, 23.551], [4.338, 10.488, 17.707], [2.395, 4.942, 19.697], [7.99, 10.062, 19.154], [2.752, 4.988, 22.024], [9.802, 10.48, 19.893], [2.758, 8.807, 23.545], [1.091, 0.91, 19.463], [9.758, 1.115, 23.502], [8.796, 3.385, 14.344], [2.729, 10.273, 19.929], [2.753, 3.556, 23.55], [2.758, 10.24, 22.02], [8.011, 1.141, 21.546], [4.506, 6.392, 21.538], [8.342, 10.29, 17.246], [1.003, 2.404, 23.122], [2.76, 1.116, 23.487], [3.418, 5.031, 12.72], [4.348, 10.077, 14.88], [7.987, 2.616, 18.386], [8.015, 6.3, 19.451], [6.255, 4.988, 22.025], [8.002, 3.864, 21.731], [1.002, 7.654, 23.122], [2.725, 2.156, 19.663], [1.097, 10.238, 17.721], [8.002, 6.391, 21.542], [6.466, 3.852, 18.225], [4.17, 6.929, 16.398], [0.57, 2.745, 18.5], [1.001, 1.145, 21.542], [9.871, 2.441, 15.948], [6.262, 10.24, 22.02], [1.154, 2.172, 15.011], [0.717, 6.7, 14.826], [9.822, 5.462, 19.808], [7.062, 3.359, 15.609], [2.452, 1.977, 16.533], [10.126, 9.034, 16.268], [1.488, 5.199, 13.153], [8.621, 7.95, 10.519], [6.501, 10.076, 13.871], [5.872, 4.003, 15.497], [8.833, 9.675, 16.141], [4.333, 5.598, 16.609], [10.02, 1.847, 13.43], [3.039, 7.54, 16.977], [5.902, 5.453, 13.229], [1.312, 4.294, 15.118], [0.344, 9.086, 17.548], [1.438, 10.664, 14.813], [9.371, 4.909, 15.661], [7.725, 8.158, 19.028], [6.583, 5.72, 12.098]]}, "run_times": ["melt and quench of 2 cells with the learned potential PET-MAD, 64 runs (164 atoms): 1,990 to 3,538 s each on 4 vCPUs (AMD EPYC, Intel Xeon).", "r²SCAN relaxation, 128 runs (164 atoms): 103 to 1,039 s each on 16 vCPUs (AMD EPYC, Intel Xeon).", "HSE06 single point, 4 runs (164 atoms): 439 to 869 s each on 16 vCPUs (AMD EPYC, Intel Xeon)."]}